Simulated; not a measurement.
{"formula": "K3BeH5", "space_group": "I4/mcm", "property": "effective masses", "method": {"name": "r²SCAN without spin–orbit coupling or phonons, as the bare bands' conductivity masses, averaged over each edge's carriers at 300 K", "program": "The DFT code and BoltzTraP2 26.3.1", "known_error": "In our tests against HSE06 with spin–orbit coupling, r²SCAN's mean masses were 8% off for the electrons of 12 semiconductors and 13% off for the holes of nine, which were mostly too light."}, "notes": ["A carrier's mass is the harmonic mean over directions.", "The distance to the next band is the least at one k-point, among the states within 0.1 eV of the edge.", "Coordinates of k are in the reciprocal axes of the conventional cell.", "The remaining notes are on the crystal's structure and ground state.", "The gap in r²SCAN is typically 20 to 30% too narrow, by our tests."], "values": {"electron_mass_mₑ": 0.97, "electron_masses_by_direction_mₑ": {"in the ab plane": 1.5, "along c": 0.56}, "electron_density_of_states_mass_mₑ": 2.3, "effective_density_of_conduction_states_at_300_K_per_cm3": 8.7e+19, "conduction_bottom_at": "near k = (0.13, 0, 0)", "distance_to_the_next_conduction_band_eV": 0.0, "hole_mass_mₑ": 1.7, "hole_masses_by_direction_mₑ": {"in the ab plane": 2.2, "along c": 1.2}, "hole_density_of_states_mass_mₑ": 1.6, "effective_density_of_valence_states_at_300_K_per_cm3": 5.3e+19, "valence_top_at": "Γ", "distance_to_the_next_valence_band_eV": 0.64}, "structure": {"cell": {"a": 7.312, "c": 10.653}, "sites": [["K", "4a", 0, 0, 0.25], ["K", "8h", 0.1775, 0.6775, 0], ["Be", "4b", 0, 0.5, 0.25], ["H", "4c", 0, 0, 0], ["H", "16l", 0.1146, 0.6146, 0.3305]], "relaxed_in": "r²SCAN", "starting_structure": "a calculated one from the Alexandria database"}, "ground_state": {"method": "r²SCAN", "program": "dft", "energy_above_hull_meV_per_atom": 6, "magnetic_order": "none"}, "run_times": {"this_property": ["r²SCAN single point with band energies, 2 runs (18 atoms, 75 k-points): 8 s (bands at 27 k-points) and 8 s (bands at 1 k-point) on 4 vCPUs (AMD EPYC).", "r²SCAN single point with band energies, 4 runs (18 atoms, 75 k-points): from 9 s (bands at 132 k-points) to 13 s (bands at 103 k-points) on 16 vCPUs (AMD EPYC), summing to 46 s.", "BoltzTraP2, band interpolation and Boltzmann transport (18 atoms, 6 bands, 242 irreducible k-points): 3 s on 4 vCPUs (Intel Xeon).", "Together these used 14 vCPU-minutes."]}}